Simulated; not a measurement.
{"formula": "Ba4Ru3O10", "space_group": "Cmce", "property": "the thermal expansion, the Grüneisen parameter, and the volume and bulk modulus when warm", "method": {"name": "quasi-harmonic phonons, starting from the crystal as relaxed in r²SCAN", "program": "The DFT code; the learned potential PET-OMat", "settings": {"functional": "r2SCAN", "axes": false}, "run_in": "r²SCAN", "by_quantity": ["bulk modulus: r²SCAN, Reuss's bound at 300 K", "Grüneisen parameter: r²SCAN, quasi-harmonic to first order, at 300 K", "heat capacity: r²SCAN, quasi-harmonic to first order, at constant pressure, with the electrons' part, if any, at 300 K", "linear thermal expansion: r²SCAN, quasi-harmonic to first order, at 300 K; a mean over directions", "mean linear thermal expansion: r²SCAN, quasi-harmonic to first order; a mean over directions"], "in_general": "Phonons at a few wavevectors are calculated with the crystal pulled and pushed, after relaxing it in the chosen functional. Grüneisen's relation gives the expansion, at the volume of 0 K. Further anharmonicity and magnetic disorder are left out. For 50 simple crystals at 300 K, PBEsol and r²SCAN were typically 5–10% off measurement, and one time in ten a quarter off (Adachi, 2009; Corruccini and Gniewek, 1961; others). The DFT code gives the forces and stresses. Our own scripts take the compliance and the phonons by finite differences, and sum over the modes. Learned potentials, on structures that they relaxed, usually guide the choice of wavevectors and swelling.", "caveats": ["Learned potentials only chose its wavevectors and screened its stability.", "Here the full approximation takes each frequency as a straight line in the strain. In our test on seven cubic crystals, a fifth to a third of its rise over the first-order value came from that simplification.", "This first-order formula was chosen here over the full quasi-harmonic one because it matched measured expansions better, and this crystal may have been among those compared."]}, "structure": {"cell": {"a": 5.78, "b": 13.27, "c": 13.106}, "sites": [["Ba", "8f", 0, 0.0352, 0.3619], ["Ba", "8f", 0, 0.2385, 0.1112], ["Ru", "4a", 0, 0, 0], ["Ru", "8f", 0, 0.124, 0.8509], ["O", "8e", 0.25, 0.3777, 0.25], ["O", "8f", 0, 0.0338, 0.1533], ["O", "8f", 0, 0.2319, 0.3535], ["O", "16g", 0.2295, 0.1115, 0.9638]], "relaxed_in": "r²SCAN", "starting_structure": "a calculated one from the Materials Project"}, "values": {"mean_linear_thermal_expansion_at_300_K_by_r²SCAN_in_10⁻⁶/K": 12.4, "mean_linear_thermal_expansion_from_300_to_1000_K_by_r²SCAN_in_10⁻⁶/K": 13.5, "mean_Grüneisen_parameter_at_300_K_by_r²SCAN": 1.69, "thermal_pressure_coefficient_at_300_K_by_r²SCAN_in_MPa/K": 3.9, "Reuss_bulk_modulus_at_300_K_by_r²SCAN_in_GPa": "101.2 (and 108.2 at 0 K without vibrations)", "heat_capacity_at_constant_pressure_at_300_K_by_r²SCAN_in_J/(K·mol_of_atoms)": 21.0, "volume_at_300_K_with_vibrations_by_r²SCAN_in_Å³_per_atom": "15.0 (and 14.78 without them)", "mean_linear_thermal_expansion_at_300_K_in_the_full_quasi-harmonic_approximation_by_r²SCAN_in_10⁻⁶/K": 13.4, "share_of_the_positive_part_of_the_expansion_at_300_K_that_modes_with_a_negative_Grüneisen_parameter_cancel_by_r²SCAN_in_%": 0}, "notes_on_the_results": {"notes": ["Thermal expansion, quasi-harmonic to first order, in the DFT code with r²SCAN. The phonons are frozen waves at one special wavevector, in a supercell of 68 atoms, with the crystal pulled and pushed by up to 0.8%. The wavevectors were chosen by the learned potential PET-OMat, which gives 14.7 × 10⁻⁶/K for the mean coefficient, on a structure that the potential relaxed and DFT didn't. In our tests on smaller cells such a set typically missed a denser one's mean coefficient by 1%, and one time in ten by 4%.", "At 300 K the mean linear coefficient is 12.4 × 10⁻⁶/K. The mean coefficient is 8.2 at 100 K, 11.1 at 200 K, 13.0 at 400 K, 13.3 at 500 K, 13.7 at 700 K, 13.9 at 1000 K and 13.9 at 1300 K, and averages 13.5 from 300 to 1000 K. The modes and the stiffness are kept as at 0 K, so a real crystal's coefficient usually rises further when hot.", "At 300 K the coefficient is the mean Grüneisen parameter, 1.69, times the heat capacity, 2.30 J/(K cm³), over three times the bulk modulus, 105.0 GPa by Reuss's bound, all at the volume that zero-point motion gives at 0 K. The first two multiply to the thermal pressure coefficient, by which the pressure rises at fixed volume: 3.90 MPa/K. The full quasi-harmonic approximation, which lets the crystal soften as it swells, gives 13.4 × 10⁻⁶/K, and in insulators tends to overshoot. Here the full approximation takes each frequency as a straight line in the strain. In our test on seven cubic crystals, a fifth to a third of its rise over the first-order value came from that simplification.", "The lowest third of the modes, at 96 cm⁻¹ on average and with 68% of their kinetic energy on Ba, have a Grüneisen parameter of 2.67, and add 7.7 × 10⁻⁶/K to the mean coefficient. For the middle third (259 cm⁻¹, 70% on O) those are 1.05 and 2.7, and for the highest (508 cm⁻¹, 90% on O) 1.05 and 1.9. In our test, a finer set of wavevectors typically moved such a parameter by under 0.1, but by up to 0.4, and a frequency by up to 6%. No mode at these wavevectors has a negative Grüneisen parameter.", "Zero-point motion changes the static crystal's volume by +0.66%, and warming to 300 K by a further +0.78%, which makes 15.00 Å³ per atom. That takes the bulk modulus from the static crystal's 108.2 GPa to 101.2. The heat capacity at 300 K is 20.6 J/(K·mol of atoms) at constant volume, and 21.0 at constant pressure.", "The calculated modes' frequencies follow, in cm⁻¹ at the volume of 0 K, with each one's Grüneisen parameter under an even pressure in brackets. At q = (1, 0, 1/2) ≡ (0, 1, 1/2): 2 × 52 (4.77), 2 × 57 (3.29), 2 × 60 (1.32), 2 × 66 (3.34), 2 × 78 (2.48), 2 × 89 (3.77), 2 × 90 (2.29), 2 × 96 (2.71), 2 × 97 (2.64), 2 × 102 (2.63), 2 × 107 (3.17), 2 × 109 (2.14), 2 × 113 (2.40), 2 × 119 (2.38), 2 × 129 (1.82), 2 × 130 (2.48), 2 × 145 (1.76), 2 × 145 (2.08), 2 × 169 (1.27), 2 × 169 (1.93), 2 × 201 (1.21), 2 × 208 (1.41), 2 × 240 (1.20), 2 × 241 (0.96), 2 × 256 (0.72), 2 × 267 (0.76), 2 × 275 (0.41), 2 × 285 (0.76), 2 × 307 (0.50), 2 × 309 (1.07), 2 × 316 (0.76), 2 × 331 (0.82), 2 × 338 (0.87), 2 × 350 (0.75), 2 × 367 (0.75), 2 × 402 (1.15), 2 × 411 (1.14), 2 × 426 (0.85), 2 × 446 (0.86), 2 × 457 (0.92), 2 × 460 (1.13), 2 × 482 (1.04), 2 × 500 (1.06), 2 × 511 (1.00), 2 × 526 (0.78), 2 × 526 (1.40), 2 × 557 (1.00), 2 × 597 (0.87), 2 × 641 (2.05), 2 × 643 (0.82), 2 × 691 (1.39). Here q is in the reciprocal axes of the conventional cell. After ≡ comes the shortest equivalent wavevector.", "In DFT the crystal is stable at the wavevectors that were calculated, near the volume that zero-point motion gives it, and hasn't been tested elsewhere. It is stable throughout the zone in the learned potential PET-OMat, on a structure that the potential relaxed and DFT didn't. Left out are defects, melting and other changes of phase, and any anharmonicity beyond the modes' shift with strain. The spins keep their order at 0 K, so what its loss does to the volume, which makes Invar and other magnets shrink, is left out too."], "on_the_method": {"caveats": ["The wavevectors were chosen by the learned potential PET-OMat, which gives 14.7 × 10⁻⁶/K for the mean coefficient, on a structure that the potential relaxed and DFT didn't. In our tests on smaller cells such a set typically missed a denser one's mean coefficient by 1%, and one time in ten by 4%.", "For the middle third (259 cm⁻¹, 70% on O) those are 1.05 and 2.7, and for the highest (508 cm⁻¹, 90% on O) 1.05 and 1.9. In our test, a finer set of wavevectors typically moved such a parameter by under 0.1, but by up to 0.4, and a frequency by up to 6%."]}}, "run_times": {"this_calculation": ["The learned potential PET-OMat, relaxation, and quasi-harmonic phonons in supercells (34-atom unit cell): 2.6 min on 16 vCPUs (AMD EPYC).", "r²SCAN single point, 70 runs (spin-polarised): from 49 s (34 atoms, 144 k-points) to 13 min (68 atoms, 63 k-points) on 16 vCPUs, summing to 4.1 h.", "Together these used 67 vCPU-hours."]}}